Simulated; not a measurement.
{"formula": "CoNi5", "space_group": "C2/m", "property": "Bader charges", "method": {"name": "r²SCAN, with Bader's analysis of the density", "program": "our DFT code", "known_error": "In our tests on over 100 crystals, our DFT code's and VASP's mean charges of an element differed by 0.01 e in the median, and by about 0.3 e at most, in perchlorates, where our DFT code's match a calculation with all the electrons."}, "notes": ["A Bader charge is not an oxidation state: in a salt it's usually smaller, and in an alloy it also counts how the atoms share the space.", "Our own script averages the atoms' charges, and gives any maximum of the density on a bond between two like atoms of a non-metal or metalloid to those atoms.", "Electrons between the atoms, as in an electride, count as an atom's unless the density has a maximum there.", "The remaining notes are on the crystal's structure and ground state.", "r²SCAN puts the magnetic metals Cr, Fe and Co too low in energy beside many of their compounds, so one that has been made can seem unstable, most of all where that element is among its competing phases.", "r²SCAN can give a metal moments that are too large, or that the real one lacks, and can choose the wrong order."], "values": {"mean_charges_e": {"Co": 0.18, "Ni": -0.04}, "mean_basin_volumes_Å3": {"Co": 10.3, "Ni": 10.6}}, "structure": {"cell": {"a": 10.784, "b": 2.454, "c": 4.908, "beta": 103.1}, "sites": [["Co", "2a", 0, 0, 0], ["Ni", "2c", 0, 0, 0.5], ["Ni", "4i", 0.3332, 0, 0.1663], ["Ni", "4i", 0.3346, 0, 0.6666]], "relaxed_in": "r²SCAN", "starting_structure": "a calculated one from the Alexandria database"}, "ground_state": {"method": "r²SCAN", "program": "our DFT code", "energy_above_hull_meV_per_atom": 9, "magnetic_order": "ferromagnetic"}, "run_times": {"this_property": ["Our DFT code, r²SCAN single point with Bader charges (6 atoms, 1,440 k-points, spin-polarised): 47 s on 16 vCPUs (AMD EPYC)."]}}